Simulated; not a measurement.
{"fragment": "CoCp(CO)2", "formula": "CoC7H5O2", "covered_by": "H*, 12 in the cell, or 8.1 a nm²", "abbreviations": {"Cp": "cyclopentadienyl, C5H5"}, "face": "CoSi₂(111)", "about": "Part of a network of reactions for the thermal atomic layer deposition of CoSi2 on itself. The slab was cut from the crystal at rev-vdW-DF2's lattice (a = 5.349 Å), and is 10.7 Å thick, with its lowest 50% of atoms held and Si outermost. In rev-vdW-DF2 it had the lowest surface energy of 18 endings of 9 low-index faces that aren't polar, each in its smallest cell, at chemical potentials midway between those of the film's equilibria with its two neighbouring solids. In rev-vdW-DF2's tests of this slab with Cl, CO and an adatom, a finer k-mesh than the energies' moved an energy of adsorption by up to 0.02 eV (1.6%), a wider cell (where the site was the same) by 0.01 eV (1.2%), and more held layers by 0.09 eV (7.5%), where the percentages are of those energies' mean size.", "method": "Plane-wave PAW DFT in our DFT code. rev-vdW-DF2 made the structures and vibrations, from starts that learned potentials proposed, and r²SCAN+rVV10, optB88-vdW and RPBE are single points on those structures. optB88-vdW is close kin to rev-vdW-DF2, so their agreement shows little. RPBE has no dispersion, so it binds large fragments too weakly, to the slab and to each other. A star marks what is adsorbed. Energies are electronic, with no zero-point energy unless they say so. PET-MAD ran with D3 dispersion. The slab is Co48Si96, with its lowest 72 atoms held, in a cell of 1.49 nm² by 30 Å, with a dipole correction. Its k-mesh is 2×2 shifted for structures and 3×3 shifted for energies, which are extrapolated from a Gaussian smearing of 0.2 eV. Each energy had a search for lower electronic states. rev-vdW-DF2's also tested for a magnet, and the other methods have spin only where it found one. In a bond or a structure the slab's atoms are marked (s) and the layer's (l), and z is from the slab's highest atom under the layer alone. Atoms count as bonded within 1.22 times the sum of their covalent radii plus 0.1 Å, and hollows of different stacking aren't told apart. Wavenumbers are with the slab held still, so by the reduced mass the stretch of a bond to one of its atoms is too low, by up to about half where that atom is much the lighter. The layer is held still too, so the stretch of a heavy atom's bond to one of its light atoms can be several times too low. The layer's copies are spectators, and whatever the equation names is added to them. Every structure has that same count, which stay whole on the slab but are arranged anew, and its energy is taken against the layer alone, as its own search arranged it, which needn't be the lowest way. What is added can squeeze the spectators into the rest of a small cell, which can cost more than on a wide face at this coverage. Only a metal atom that is added, bare or in a complex, may bond to spectators, and not if one of its ligands is their like. Any other bond to one counts as another species, and so as another step. Whether such a layer would form, or last at a process's temperature, isn't tested here.", "the_layer_alone_in_rev-vdW-DF2": {"copies_by_their_bonds": {"H to 1 Co and 1 Si": 12}}, "known_errors": ["Against 9 binding energies of H, O and small molecules on Ru, Rh and Ir, derived from measurements, the mean absolute error was 0.33 eV (29% of the mean size) in rev-vdW-DF2, 0.49 (43%) in r²SCAN+rVV10, 0.33 (29%) in optB88-vdW and 0.29 (25%) in RPBE. In rev-vdW-DF2, all of them were too strong. RPBE's error is mostly that of NH₃ and two alkanes, which it binds too weakly or not at all. In rev-vdW-DF2, 7 differences between them of over 0.2 eV (0.61 on average) were 25% off, and 100% had the right sign. So rev-vdW-DF2 missed our pass mark (0.2 eV and 25%, with differences under 50% off and 85% right in sign). Trends between faces are barely tested. No measured case had a halogen, a precursor or a large ligand, or was on Mo or a compound.", "In all 26 whole reactions that were checked against tabulated enthalpies (of metal halides, carbonyls and RuO₄), all four methods put the way from the gaseous precursor to the film too far uphill, by a mean 1.6 to 1.9 eV a molecule (47% to 57% of the mean size). Their spread doesn't show this error, and how it's shared among the steps is unknown.", "That check is of clean faces. Among spectators only two values were checked, water's binding among O on Ru and CO's barrier to burning among O on Rh (with 0.44 of a layer, against the measured 0.5), and the mean absolute error was 0.18 eV (20% of the mean size) in rev-vdW-DF2, 0.33 (37%) in r²SCAN+rVV10, 0.18 (21%) in optB88-vdW and 0.27 (30%) in RPBE. These are too few for a pass.", "A lower arrangement may exist. A fragment that is no step's reactant has seldom had such a start.", "Of 161 random states and tops on covered faces, a search twice as long from another seed found one lower by over 0.1 eV for 29 (18%), by 1.12 eV at most, and only a higher one for 25. It found one for 1 of the 2 that had none.", "In 14 random cases with no spin in the narrower cells, VASP's r²SCAN+rVV10 gave the saddles' heights over their two ends within 0.008 eV of this program's on average (1.0% of their mean size), and 0.04 eV at worst."], "search": "The learned potential PET-MAD relaxed 56 starts, and then 64 changes to the lowest. The starts brought the free molecule down onto the layer or into a hole in it, or took its poses from the clean face, so a lower form may lie behind a barrier. Another learned potential relaxed the lowest again. DFT relaxed 5 of the proposed structures.", "reaction": "CoCp(CO)2(g) → CoCp(CO)2*", "its_energy_eV": {"covered": {"rev-vdW-DF2": -1.39, "r²SCAN+rVV10": -1.26, "optB88-vdW": -1.61, "RPBE": 0.1, "range": "1.71 eV, 157% of their mean size (0.35 eV without RPBE)", "signs": "differ, but only by RPBE's"}, "clean": {"rev-vdW-DF2": -1.32, "r²SCAN+rVV10": -1.62, "optB88-vdW": -1.33, "RPBE": 0.05}}, "rise_from_the_clean_face_eV": {"rev-vdW-DF2": -0.06, "r²SCAN+rVV10": 0.36, "optB88-vdW": -0.28, "RPBE": 0.05, "range": "0.64 eV, 341% of their mean size (0.64 eV without RPBE)", "signs": "differ"}, "entrance": "PET-MAD pressed the molecule through the layer onto the slab and lifted it off in several ways, and DFT relaxed only the highest point of the lowest one or two, with the height of its centre held and springs that keep its bonds from stretching far, which can raise it. A point whose layer then moved by over 0.8 Å is passed over, so the easiest way in may be lower. It lay 3.3 Å from the slab, and at -0.36 eV against the free molecule in rev-vdW-DF2. So no clear barrier over the gas was seen, but the potential may hide one further in.", "in_rev-vdW-DF2": {"bonded": "Co to 1 Co and 2 Si; C to 1 Si (×2)", "bonded_on_the_clean_face": "Co to 1 Co and 1 Si; C to 1 Co", "bonds_to_the_slab_Å": {"Co1–Si(s)": [2.36, 2.54], "Co1–Co(s)": [2.67], "C4–Si(s)": [1.95], "C12–Si(s)": [2.38]}, "own_bonds_Å": {"C2–C4": 1.49, "Co1–C6": 2.2, "C4–C6": 1.5, "Co1–C8": 2.15, "C6–C8": 1.41, "C2–C10": 1.35, "C8–C10": 1.46, "Co1–C12": 1.74, "C12–O13": 1.17, "Co1–C14": 1.75, "C14–O15": 1.16}, "bader_charge_e": -0.93, "bader_charges_e": {"Co1": 0.37, "C2": -0.05, "C4": -0.57, "C6": -0.12, "C8": -0.08, "C10": -0.03, "C12": 0.78, "O13": -1.12, "C14": 0.84, "O15": -1.14}, "work_function_eV": {"the_layer_alone": 4.3, "with_it": 4.63}, "to_the_nearest_spectators_Å": ["H3–H(l) 2.16", "C14–H(l) 2.45", "H7–H(l) 2.60"], "structure_Å": "Co1 0.00 0.00 1.92; C2 -0.19 -3.41 2.69; H3 -0.65 -4.37 2.46; C4 1.11 -2.94 2.12; H5 1.95 -3.62 2.34; C6 1.29 -1.58 2.74; H7 2.28 -1.14 2.85; C8 0.20 -1.33 3.60; H9 0.21 -0.64 4.44; C10 -0.71 -2.48 3.52; H11 -1.65 -2.55 4.06; C12 1.10 1.22 2.49; O13 1.72 2.03 3.05; C14 -1.44 0.66 2.65; O15 -2.29 1.15 3.29; Co(s) 0.11 -0.86 -0.61; Si(s) 1.12 1.03 0.12; Si(s) -1.87 -0.74 0.36; Si(s) 1.16 -2.75 0.19; H(l) 0.45 -5.31 0.85; H(l) -3.11 0.36 0.88; H(l) 3.75 -2.06 0.91"}, "notes": ["CoCp(CO)2* is bound differently on the clean face (Co to 1 Co and 1 Si; C to 1 Co), so the two faces' values are of unlike states."], "run_times": ["a search for a fragment's layers with the learned potential PET-MAD (179 atoms): 4,039 s on 16 vCPUs (Intel Xeon).", "anneals by molecular dynamics, and relaxations with a learned potential, and not DFT (156 atoms): 36 s on one shared H100.", "relaxations with a learned potential, and not DFT, 2 runs (156 to 171 atoms): 1 to 2 s each on one shared H100.", "rev-vdW-DF2 relaxation of a slab in our DFT code, 9 runs (156 to 171 atoms): 91 to 2,144 s each on 16 vCPUs (AMD EPYC, Intel Xeon).", "rev-vdW-DF2 single point on a slab in our DFT code, with a search for lower electronic states, 5 runs (156 to 171 atoms): 85 to 1,208 s each on 16 vCPUs (AMD EPYC, Intel Xeon).", "a search for a fragment's poses with the learned potential PET-MAD (159 atoms): 2,742 s on 16 vCPUs (AMD EPYC).", "a search for a fragment's poses among spectators with the learned potential PET-MAD (171 atoms): 2,011 s on 16 vCPUs (Intel Xeon).", "r²SCAN+rVV10 single point on a slab in our DFT code, with a search for lower electronic states, 3 runs (156 to 171 atoms): 462 to 879 s each on 16 vCPUs (AMD EPYC, Intel Xeon).", "optB88-vdW single point on a slab in our DFT code, with a search for lower electronic states, 3 runs (156 to 171 atoms): 81 to 183 s each on 16 vCPUs (AMD EPYC, Intel Xeon).", "RPBE single point on a slab in our DFT code, with a search for lower electronic states, 3 runs (156 to 171 atoms): 94 to 211 s each on 16 vCPUs (AMD EPYC, Intel Xeon).", "rev-vdW-DF2 force constants of an adsorbate by finite differences in our DFT code, 3 runs (171 atoms): 974 to 1,836 s each on 16 vCPUs (AMD EPYC, Intel Xeon).", "rev-vdW-DF2 relaxation with a molecule's height held in our DFT code, with the learned potential PET-MAD choosing the steps, 2 runs (171 atoms): 322 to 797 s each on 16 vCPUs (AMD EPYC, Intel Xeon)."]}